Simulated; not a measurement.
{"fragment": "CH3C(CH)O", "formula": "C3H4O", "face": "MnP-type RhSi(011)", "about": "Part of a network of reactions for the thermal atomic layer deposition of RhSi on itself. The slab was cut from the crystal at rev-vdW-DF2's lattice (a = 5.570, b = 3.107, c = 6.393 Å), and is 7.0 Å thick, with its lowest 50% of atoms held and Si outermost. In rev-vdW-DF2 it had the lowest surface energy of 38 endings of 9 low-index faces that aren't polar, each in its smallest cell, at chemical potentials midway between those of the film's equilibria with its two neighbouring solids. In rev-vdW-DF2's tests of this slab with Cl, CO and an adatom, a finer k-mesh than the energies' moved an energy of adsorption by up to 0.02 eV (1.2%), and more held layers by 0.05 eV (3.8%), where the percentages are of those energies' mean size. The film is taken to be this form of the crystal, though it may grow in another, or be amorphous.", "method": "Plane-wave PAW DFT. rev-vdW-DF2 made the structures and vibrations, from starts that learned potentials proposed, and r²SCAN+rVV10, optB88-vdW and RPBE are single points on those structures. optB88-vdW is close kin to rev-vdW-DF2, so their agreement shows little, and RPBE has no dispersion, so it binds large fragments too weakly. A star marks what is adsorbed. Each fragment is alone in its cell on a clean face, where a film that grows is crowded and rough. Energies are electronic, with no zero-point energy unless they say so. The slab is Rh48Si48, with its lowest 48 atoms held, in a cell of 1.58 nm² by 25 Å, with a dipole correction. Its k-mesh is 2×2 shifted for structures and 2×2 shifted for energies, which are extrapolated from a Gaussian smearing of 0.2 eV. Each energy had a search for lower electronic states. rev-vdW-DF2's also tested for a magnet, and the other methods have spin only where it found one. Free molecules and solids were relaxed in rev-vdW-DF2 too, in cells and meshes of their own, and each method has one cutoff for them and the slab. Atoms count as bonded within 1.22 times the sum of their covalent radii plus 0.1 Å, and hollows of different stacking aren't told apart. Wavenumbers are with the slab held still, so by the reduced mass the stretch of a bond to one of its atoms is too low, by up to about half where that atom is much the lighter.", "search": "The learned potential PET-MAD relaxed 112 starts, which were made by docking it at random sites. It then tried 64 changes to the lowest. Another learned potential relaxed 144 more starts. DFT relaxed 4 of the proposed structures.", "known_errors": ["Against 9 binding energies of H, O and small molecules on Ru, Rh and Ir, derived from measurements, the mean absolute error was 0.33 eV (29% of the mean size) in rev-vdW-DF2, 0.49 (43%) in r²SCAN+rVV10, 0.33 (29%) in optB88-vdW and 0.29 (25%) in RPBE. In rev-vdW-DF2, all of them were too strong. RPBE's error is mostly that of NH₃ and two alkanes, which it binds too weakly or not at all. In rev-vdW-DF2, 7 differences between them of over 0.2 eV (0.61 on average) were 25% off, and 100% had the right sign. So rev-vdW-DF2 missed our pass mark (0.2 eV and 25%, with differences under 50% off and 85% right in sign). Trends between faces are barely tested. No measured case had a halogen, a precursor or a large ligand, or was on Mo or a compound.", "A random 75 early fragments were searched again, about three times as hard and from another seed. In rev-vdW-DF2 that found a state over 0.1 eV lower (3% of a mean formation energy) in 6 of them, by at most 0.8 eV. The larger ones among them had had about 50 to 65 starts on PET-MAD, where later ones have 112."], "first_starts_that_became_something_else_on_PET-MAD": {"CH3CHCO*": 1}, "formation_energy_eV": {"reaction": "3 CH4(g) + H2O(g) → CH3C(CH)O* + 5 H2(g)", "rev-vdW-DF2": 2.0, "r²SCAN+rVV10": 2.23, "optB88-vdW": 1.94, "RPBE": 3.14, "range": "1.20 eV, 52% of their mean size (0.29 eV without RPBE)", "signs": "agree"}, "in_rev-vdW-DF2": {"bonded": "C to 1 Rh and 1 Si; O to 1 Si", "bonds_to_the_slab_Å": {"C1–Si(s)": [1.98], "C1–Rh(s)": [2.16], "O8–Si(s)": [1.77]}, "own_bonds_Å": {"C1–H2": 1.1, "C1–C3": 1.41, "C3–C4": 1.49, "C4–H5": 1.09, "C4–H6": 1.1, "C4–H7": 1.1, "C3–O8": 1.32}, "bader_charge_e": -1.1, "bader_charges_e": {"C1": -0.63, "H2": 0.05, "C3": 0.65, "C4": 0.03, "H5": 0.03, "H6": 0.04, "H7": 0.04, "O8": -1.31}, "work_function_eV": {"clean": 4.84, "with_it": 4.37}, "d_band_centre_of_the_bonded_atoms_when_clean_eV": -2.06, "largest_move_of_a_slab_atom_Å": 0.16, "poses_and_their_eV_above_it_on_the_structures_mesh": [["C to 1 Rh and 1 Si; O to 1 Si", 0.0], ["C to 1 Rh and 1 Si; O to 1 Si", 0.06], ["C to 2 Rh; O to 1 Si", 0.23], ["C to 1 Si; O to 1 Si", 0.29]], "structure_Å": "C1 0.00 0.00 1.25; H2 -1.01 0.01 1.68; C3 1.01 0.29 2.18; C4 0.80 0.23 3.65; H5 -0.20 -0.13 3.90; H6 0.95 1.23 4.09; H7 1.56 -0.42 4.11; O8 2.24 0.64 1.83; Rh(s) 0.34 0.58 -0.81; Si(s) 0.14 -1.64 0.14; Si(s) 2.57 0.94 0.12"}, "run_times": ["a search for a fragment's poses with the learned potential PET-MAD (104 atoms): 1,346 s on 16 vCPUs (Intel Xeon).", "relaxations with a learned potential, and not DFT (104 atoms): 26 s on one shared H100.", "rev-vdW-DF2 relaxation of a slab, 5 runs (96 to 104 atoms): 34 to 266 s each on 16 vCPUs (AMD EPYC, Intel Xeon).", "rev-vdW-DF2 single point on a slab, with a search for lower electronic states, 3 runs (96 to 104 atoms): 30 to 338 s each on 16 vCPUs (AMD EPYC).", "r²SCAN+rVV10 single point on a slab, with a search for lower electronic states, 2 runs (96 to 104 atoms): 138 to 273 s each on 16 vCPUs (AMD EPYC).", "optB88-vdW single point on a slab, with a search for lower electronic states, 2 runs (96 to 104 atoms): 26 to 191 s each on 16 vCPUs (AMD EPYC, Intel Xeon).", "RPBE single point on a slab, with a search for lower electronic states, 2 runs (96 to 104 atoms): 19 to 40 s each on 16 vCPUs (AMD EPYC).", "rev-vdW-DF2 force constants of an adsorbate by finite differences in the DFT code, 2 runs (104 atoms): 653 to 1,856 s each on 16 vCPUs (AMD EPYC, Intel Xeon)."]}